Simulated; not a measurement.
{"formula": "UNi4Sn", "space_group": "F-43m", "property": "magnetic ground state among collinear orders", "method": {"name": "r²SCAN", "program": "dft", "known_error": "On compounds of Ce, Yb and the actinides in our tests, it told rightly whether a magnet has a net moment or is an antiferromagnet in 29 of 41, and gave moments to 30 of 43 that have no magnetic order."}, "notes": ["The moments are spins alone, and a site's is that within a sphere whose radius is about 0.4 of its atom's shortest bond.", "The values with spin–orbit coupling rest on a further run, with no atom moved and the spins started along c. All the others leave it out.", "A partly filled 5f shell has several states in r²SCAN, and a calculation can end in one that is up to 0.1 eV per atom above the lowest, with another gap and another ranking of the magnetic orders. In our tests, r²SCAN's volumes for metals with moments on uranium ran from 4% too small to 7% too large.", "The moments on uranium are the spins alone, without the orbital moment, which opposes the spin and is usually as large or larger. The real moments on uranium, and their order, may be quite different, and in many such metals they vanish.", "DFT can miss strong correlation in the 5f bands of uranium, so the real states at the Fermi level may be quite different.", "r²SCAN can give a metal moments that are too large, or that the real one lacks, and can choose the wrong order."], "caution": "Some of these results are doubtful; see the notes after them.", "values": {"magnetic_order": "antiferromagnetic", "kind_of_order_is_decided_in_this_method": false, "net_moment_μB_per_formula_unit": 0.0, "site_moments_μB": {"U": [1.72, -1.72], "Ni": [0.15, -0.15]}, "with_spin_orbit": {"sizes_of_spin_moments_μB": {"U": 1.48}}, "without_it_on_the_same_k_points": {"sizes_of_spin_moments_μB": {"U": 1.72}}, "list_of_orders": [{"order": "the ground state's order (spins opposed in 2/3 of the U–U pairs at 4.95 Å and none at 7.00 Å)", "energy_meV_per_magnetic_atom": -14.4}, {"order": "parallel spins", "energy_meV_per_magnetic_atom": 0}, {"order": "spins opposed in half of the U–U pairs at 4.95 Å and all at 7.00 Å", "energy_meV_per_magnetic_atom": 10.5}, {"order": "spins opposed in 2/3 of the U–U pairs at 4.95 Å and 1/3 at 7.00 Å", "energy_meV_per_magnetic_atom": 21}]}, "structure": {"cell": {"a": 7.012}, "sites": [["U", "4a", 0, 0, 0], ["Ni", "16e", 0.6241, 0.6241, 0.6241], ["Sn", "4c", 0.25, 0.25, 0.25]], "relaxed_in": "r²SCAN", "starting_structure": "a calculated one from the Materials Project"}, "ground_state": {"method": "r²SCAN", "program": "dft", "energy_above_hull_meV_per_atom": 31}, "notes_on_the_results": {"notes": ["By their coarse meshes of k-points, the list's energies can be several meV off.", "The magnetic order is undecided, since the lowest states are too close to rank with confidence. One of them has a net moment of 2.4 μB per formula unit, and the values are for another. Spins are opposed in 2/3 of the U–U pairs at 4.96 Å and in none at 7.01 Å. The spins form alternating (100) layers, 3.5 Å apart.", "This is the lowest state found from five collinear starts. The list's distances and energies, per U, are from rougher runs with fewer k-points, on the structure to which parallel spins first relaxed. With the two compared states relaxed and with the full k-points, this state lies 0.3 meV per U below parallel spins. The list leaves out the state without moments, which lies at +400.", "Parallel spins gain 14.2 meV per U by a distortion that changes the crystal's symmetry, to which an opposed order led, and the comparison allows for that. Much of that gain may come from another filling of the f orbitals, and not from the atoms' moves.", "In its magnetic order, a distortion strains the crystal by up to 0.4%, which is averaged out in the structure that is given."]}}